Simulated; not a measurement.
{"formula": "VNi6Ir2", "space_group": "C2/m", "property": "orbital make-up of the electronic states", "method": {"name": "r²SCAN, with Löwdin's projections of the states", "program": "our DFT code", "known_error": "In our tests on 61 crystals, our DFT code and VASP agreed within 0.05 eV on a centre and 1 point on a share nine times in ten, but another choice of orbitals often changes a share by 10 to 60% of itself, and typically moves a centre by 0.1 eV, or by 0.3 for an early metal's d and 0.7 for a metal's p."}, "notes": ["Our DFT code projects the states on free atoms' orbitals, made orthogonal by Löwdin's method, and our own script averages over energy, so counts and shares are approximate.", "A shell's centre is the mean energy of the middle 80% of its filled states, over all its element's atoms, and its marks are the means around their 10% and 90% points. Its count includes its share of the bonds, so a formally empty shell has one too.", "Energies are from the Fermi level, and states are counted down to −12 eV, or −17 for V 3d. A shell may have gaps between its marks, so its centre is a mean and needn't be a level. Weight in a distant band can pull a mark far out, and the centre too.", "Densities of states are of both spins, and are converged to about 5%, except beside narrow peaks and in dips. Those at the Fermi level are averaged over about 0.1 eV, so beside a steep edge they take in its tail.", "The rest of the states lies in shells that aren't named, such as most elements' outer s, or in no orbital, as between the atoms. Most metals' empty p shells aren't projected on, so their neighbours' counts and shares take in part of that weight.", "These states are calculated without spin–orbit coupling, which would split Ir 5d.", "The remaining notes are on the crystal's structure and ground state.", "r²SCAN can give a metal moments that are too large, or that the real one lacks, and can choose the wrong order."], "values": {"filled_shells": {"V 3d": {"electrons_per_atom": 3.9, "centre_eV": -2.74, "lower_mark_eV": -5.4, "upper_mark_eV": -0.6}, "Ni 3d": {"electrons_per_atom": 8.8, "centre_eV": -2.21, "lower_mark_eV": -4.3, "upper_mark_eV": -0.7}, "Ir 5d": {"electrons_per_atom": 8.0, "centre_eV": -3.67, "lower_mark_eV": -5.7, "upper_mark_eV": -0.8}}, "states_at_the_fermi_level_per_eV_per_atom": 0.86, "mean_states_per_eV_per_atom_in_ranges_from_the_fermi_level": {"−1.5 to 0 eV": 1.59, "−0.3 to 0 eV": 0.96, "0 to 0.3 eV": 0.88, "0 to 1.5 eV": 0.84}, "shares_at_the_fermi_level_percent": {"Ni 3d": 65, "Ir 5d": 18, "V 3d": 9, "the rest": 8}, "states_at_the_fermi_level_per_eV_per_atom_of_its_element": {"V 3d": 0.68, "Ni 3d": 0.84, "Ir 5d": 0.68}}, "structure": {"cell": {"a": 10.9, "b": 3.55, "c": 5.73, "beta": 108.8}, "sites": [["V", "2a", 0, 0, 0], ["Ni", "4i", 0.116, 0, 0.6771], ["Ni", "4i", 0.2246, 0, 0.3335], ["Ni", "4i", 0.3296, 0, 0.9984], ["Ir", "4i", 0.4444, 0, 0.6726]], "relaxed_in": "r²SCAN", "starting_structure": "a calculated one from the Alexandria database"}, "ground_state": {"method": "r²SCAN", "program": "our DFT code", "energy_above_hull_meV_per_atom": 59, "magnetic_order": "ferrimagnetic"}, "notes_on_the_results": {"notes": ["Within 1.5 eV of the Fermi level the density of states, per eV and atom and averaged over about 0.1 eV, is highest (2.20) at the lower end of that range. Within 1.5 eV of the Fermi level it is lowest (0.70) at +1.40 eV."]}, "run_times": {"this_property": ["Our DFT code, r²SCAN single point with density of states (9 atoms, 847 k-points, 4,800-point k-mesh for the density of states, spin-polarised): 1.9 min on 16 vCPUs (AMD EPYC)."]}}